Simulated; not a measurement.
{"formula": "TlAgSe2", "space_group": "P6_3/mcm", "property": "relaxed structure and ground state", "method": {"name": "SCAN", "program": "VASP 6.6.1", "in_general": "The crystal is relaxed with density functional theory in VASP, a plane-wave PAW code, using SCAN, a meta-GGA functional, with spin. DFT starts from a learned potential's guess (PET-MAD or PET-OMat) where that lies near the starting structure, and from the starting structure too where the guess goes far. A few collinear magnetic orders are tried wherever a moment survives, and the relaxation keeps the starting symmetry unless such an order lowers it. All this is at 0 K, for perfectly ordered crystals, without zero-point energy, spin–orbit coupling, a Hubbard U or long-range dispersion forces. VASP gives the energies, forces and stresses, and our own optimiser moves the atoms and the cell, with the stress corrected for the finite cutoff."}, "caution": "Some of these results are doubtful; see the notes after them.", "structure": {"cell": {"a": 10.284, "c": 7.351}, "sites": [["Tl", "2a", 0, 0, 0.25], ["Tl", "4c", "1/3", "2/3", 0.25], ["Ag", "6g", 0.2872, 0, 0.25], ["Se", "12i", 0.2012, 0.4024, 0]], "relaxed_in": "SCAN", "starting_structure": "a measured one from the Crystallography Open Database", "before_relaxation": {"space_group": "P-31m", "cell": {"a": 9.7, "c": 8.25}, "sites": [["Tl", "2e", 0, 0, 0.242], ["Tl", "4h", "1/3", "2/3", 0.242], ["Ag", "6k", 0.35, 0, 0.242], ["Se", "6i", 0.142, 0.858, 0], ["Se", "6j", 0.142, 0.858, 0.5]]}}, "values": {"volume_Å3_per_atom": 28.05, "density_g_per_cm3": 6.96, "formation_energy_eV_per_atom": 0.096, "band_gap_eV": 0.0, "magnetic_order": "none"}, "measured": ["The calculation began from the structure of COD 1509541 (Kristallografiya 10 199 1965)."], "notes_on_the_results": {"notes": ["Relaxed TlAgSe₂: space group P6_3/mcm, 24 atoms in the primitive cell, 28.05 Å³ per atom, 6.96 g/cm³", "The crystal began in space group P-31m with 24 atoms in the primitive cell, and ended within 0.03 Å of this higher symmetry.", "Neighbours: Tl1 has 3 Ag at 2.95 Å and 2 Tl at 3.68 Å. Tl2 has 6 Se at 2.99 Å [TlSe₆ trigonal prism]. Ag has 4 Se at 2.57 Å and 1 Tl at 2.95 Å [AgSe₄, all to one side, with angles of 88, 91 and 173°]. Se has 2 Ag at 2.57 Å (133° apart) and 2 Tl at 2.99 Å.", "DFT ends in this structure both from the starting structure and from a learned potential's guess.", "Formation energy: 0.096 eV per atom, from hcp Tl (space group P6_3/mmc), fcc Ag (space group Fm-3m) and trigonal Se (space group P3_121).", "Magnetism: no moments. No lower state came from starting with parallel spins.", "Band gap (SCAN): none, so it is a metal. The density of states at the Fermi level, averaged over about 0.1 eV, is 0.63 per eV per atom."], "on_the_method": {"caveats": ["This structure dates from 1965 and is probably wrong: it has flat rings of six Se, and most of its Tl has no bond to Se."]}}, "run_times": {"this_calculation": ["The learned potential PET-MAD, first guess at the structure, which DFT may not use (24 atoms): 13 s on 4 vCPUs (AMD EPYC).", "VASP, SCAN single point, 3 runs (24 atoms, light settings): from 9.6 min (45 k-points) to 13 min (12 k-points, spin-polarised) on 4 vCPUs, summing to 33 min.", "VASP, SCAN single point (24 atoms, 45 k-points, spin-polarised, light settings): 11 min on 16 vCPUs (AMD EPYC).", "The learned potential PET-OMat, finite-difference Hessian to precondition DFT's relaxation, 4 runs (24 atoms): 8 to 12 s each on 4 vCPUs, summing to 41 s.", "VASP, SCAN relaxation, 3 runs (24 atoms): from 11 min (12 k-points, 3 steps) to 37 min (36 k-points, 7 steps) on 16 vCPUs, summing to 73 min.", "VASP, SCAN relaxation, unconverged (24 atoms, 12 k-points, 26 steps): 77 min on 16 vCPUs (AMD EPYC).", "VASP, SCAN single point with band energies (24 atoms, 96 k-points, bands at 44 k-points): 39 min on 16 vCPUs (AMD EPYC).", "Together these used 56 vCPU-hours."]}}